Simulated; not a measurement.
{"formula": "Ba2NBr", "space_group": "R-3m", "property": "Seebeck coefficient against doping and temperature", "of": {"carriers": "holes"}, "method": {"name": "Boltzmann equation at a constant relaxation time, on HSE06's bands with spin–orbit coupling, as our own script fitted them to its levels and r²SCAN's", "program": "The DFT code and BoltzTraP2 26.3.1", "known_error": "In our only tests with gaps over 1 eV in r²SCAN, on three oxides and TiCoSb, whose gaps reach 2.2 eV, it fell short of all 14 measured coefficients, typically by a third."}, "notes": ["BoltzTraP2 interpolated the bands from 216 k-points that symmetry leaves distinct, and misses further points near the edges by about 1 meV.", "Each mass is that of one parabolic band with as many holes and the same conductivity or Seebeck coefficient.", "The values without an axis are for grains of all orientations side by side.", "While one sign of carrier conducts, the coefficient depends on how the relaxation time changes with energy, and not on its length. The second set of values has scattering in proportion to the density of states, which in doped crystals missed measurements by more, nearly always falling short, and sometimes had the wrong sign.", "Doping only moves the Fermi level in the static crystal's bands, which is crude at 10²¹ per cm³. Phonon drag and polarons are left out, and whether the crystal can be so doped or so heated isn't calculated.", "The remaining notes are on the crystal's structure and ground state.", "A real form can lie above another if it is made at high pressure or temperature. DFT can also misrank two forms, as r²SCAN puts rutile above anatase, and hcp Co above bcc.", "The gap in r²SCAN+rVV10 is typically 20 to 30% too narrow, by our tests."], "caution": "Some of these results are doubtful; see the notes after them.", "values": {"net_doping_per_cm3": [1e+18, 1e+19, 1e+20, 1e+21], "seebeck_coefficient_microvolt_per_K": {"300 K": [689, 491, 296, 123], "600 K": [773, 575, 377, 186], "900 K": [817, 619, 421, 225]}, "seebeck_coefficient_with_scattering_by_density_of_states_microvolt_per_K": {"300 K": [622, 424, 231, 63], "600 K": [722, 523, 326, 144], "900 K": [780, 582, 384, 195]}, "seebeck_coefficient_by_axis_microvolt_per_K": {"a": {"300 K": [695, 497, 302, 130], "600 K": [781, 583, 386, 194], "900 K": [825, 627, 429, 233]}, "c": {"300 K": [669, 471, 275, 95], "600 K": [737, 539, 340, 144], "900 K": [773, 574, 376, 178]}}, "conductivity_over_relaxation_time_1e18_per_ohm_m_s": {"300 K": [0.014, 0.14, 1.4, 12], "600 K": [0.0099, 0.099, 0.98, 8.7], "900 K": [0.0076, 0.076, 0.75, 7.0]}, "conductivity_over_relaxation_time_by_axis_1e18_per_ohm_m_s": {"a": {"300 K": [0.016, 0.16, 1.6, 14], "600 K": [0.012, 0.12, 1.2, 11], "900 K": [0.0097, 0.097, 0.96, 9.0]}, "c": {"300 K": [0.0098, 0.098, 0.95, 7.1], "600 K": [0.0055, 0.055, 0.54, 4.3], "900 K": [0.0035, 0.035, 0.34, 2.9]}}, "fermi_level_below_the_valence_band_top_eV": {"300 K": [-0.14, -0.08, -0.02, 0.06], "600 K": [-0.35, -0.23, -0.11, 0.02], "900 K": [-0.58, -0.4, -0.23, -0.04]}, "conductivity_mass_in_electron_masses": {"300 K": [2.0, 2.0, 2.0, 2.4], "600 K": [2.8, 2.9, 2.9, 3.2], "900 K": [3.7, 3.7, 3.7, 4.0]}, "seebeck_mass_in_electron_masses": {"300 K": [4.5, 4.5, 4.6, 4.6], "600 K": [4.4, 4.4, 4.4, 4.2], "900 K": [4.1, 4.1, 4.1, 4.0]}, "highest_power_factor_over_relaxation_time_1e10_W_per_m_K2_s": {"300 K": 19, "600 K": 30, "900 K": 36}, "doping_at_that_power_factor_per_cm3": {"300 K": 6e+20, "600 K": 1e+21, "900 K": 1e+21}, "seebeck_coefficient_at_that_power_factor_microvolt_per_K": {"300 K": 156, "600 K": 186, "900 K": 225}, "gap_of_these_bands_eV": 1.9}, "structure": {"cell": {"a": 4.11, "c": 23.607}, "sites": [["Ba", "6c", 0, 0, 0.2714], ["N", "3a", 0, 0, 0], ["Br", "3b", 0, 0, 0.5]], "relaxed_in": "r²SCAN+rVV10", "starting_structure": "a calculated one from the Materials Project"}, "ground_state": {"method": "r²SCAN+rVV10", "program": "dft", "energy_above_hull_meV_per_atom": 7, "magnetic_order": "none"}, "notes_on_the_results": {"notes": ["The bands are r²SCAN's, corrected by a fit to HSE06's own levels at 58 k-points. Near the edges the fit misses a point that is left out of it by about 4 meV, on average.", "The bands have a gap of 1.90 eV, against a gap of 1.25 eV in r²SCAN with spin–orbit coupling.", "Within 0.3 eV of their top, the valence bands have maxima at the zone-boundary point k = (0, 0.5, 1) (3 valleys) and at a point near k = (0.38, 0.24, 0.5) (6 valleys, 0.30 eV lower). Here k is in the reciprocal axes of the conventional cell. Valleys with a barrier of under 15 meV between them count as one.", "The highest power factor is sought among the dopings of 10¹⁷ to 10²¹ per cm³ that give the coefficient the carriers' own sign, and leave the Fermi level within 0.5 eV of the gap. At 600 and 900 K it is still rising at one of those limits.", "The remaining notes are on the crystal's structure and ground state.", "The crystal lies 7 meV per atom above another structure of this formula, one from our own calculations in space group P-3m1."]}, "run_times": {"this_property": ["r²SCAN single point, 2 runs (4 atoms): 4 s (100 k-points) and 7 s (392 k-points) on 4 vCPUs (AMD EPYC).", "r²SCAN single point with band energies, 2 runs (4 atoms, 100 k-points): 4 s (bands at 5 k-points) and 6 s (bands at 68 k-points) on 4 vCPUs (AMD EPYC).", "r²SCAN+SOC single point with band energies, 2 runs (4 atoms, 100 k-points): 9 s (bands at 10 k-points) and 12 s (bands at 48 k-points) on 4 vCPUs (AMD EPYC).", "r²SCAN+SOC single point with band energies, 2 runs (4 atoms, 100 k-points): 8 s (bands at 75 k-points) and 11 s (bands at 125 k-points) on 16 vCPUs (AMD EPYC).", "Gaussian-process model of a hybrid's correction to the bands, 3 runs: 1 to 2 s each on 4 vCPUs (AMD EPYC), summing to 4 s.", "HSE06+SOC single point with band energies, 2 runs (4 atoms, 64 k-points, light settings): 33 s (bands at 20 k-points) and 47 s (bands at 28 k-points) on 16 vCPUs (AMD EPYC).", "BoltzTraP2, band interpolation and Boltzmann transport (4 atoms, 4 bands, 216 irreducible k-points): 5 s on 4 vCPUs (AMD EPYC).", "BoltzTraP2, band interpolation and search for valleys (4 atoms, 4 bands, 216 irreducible k-points): 4 s on 4 vCPUs (AMD EPYC).", "Together these used 30 vCPU-minutes."]}}